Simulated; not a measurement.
{"formula": "UPuO4", "space_group": "R-3m", "property": "effective masses", "method": {"name": "r²SCAN+U without spin–orbit coupling or phonons, as the bare bands' conductivity masses, averaged over each edge's carriers at 300 K", "program": "The DFT code and BoltzTraP2 26.3.1", "known_error": "We have no test on magnets or on bands as narrow as its electrons', whose masses depend strongly on the functional and the U, and whose real carriers often hop as small polarons."}, "notes": ["A carrier's mass is the harmonic mean over directions.", "The distance to the next band is the least at one k-point, among the states within 0.1 eV of the edge.", "The masses are averaged over magnetic domains.", "A density-of-states mass is that of one band with both spins which would hold as many carriers.", "The moments are held in their order, which a real crystal may have lost at 300 K. Another order, even of nearly the same energy, can halve or double a heavy mass.", "These masses can depend strongly on the U, and with the same U two codes differed by a quarter in one of our tests. Real carriers in such a crystal may hop as small polarons, which are left out.", "In reality an actinide's 5f bands are much changed by spin–orbit coupling and by correlation, which are left out, so the figures for any edge that is made of them are only a rough guide.", "Coordinates of k are in the reciprocal axes of the conventional cell.", "The remaining notes are on the crystal's structure and ground state.", "One compound that might be among its lowest competing phases, U₅PuO₁₂ (structure by analogy, space group C2/m, with 18 atoms in its primitive cell), went uncalculated, so the energy above the hull may be too low.", "A partly filled 5f shell has several states in r²SCAN, and a calculation can end in one that is up to 0.1 eV per atom above the lowest, with another gap and another ranking of the magnetic orders.", "The ground state's moments on uranium and plutonium are the spins alone, without the orbital moments that spin–orbit coupling brings. The real moments on uranium and plutonium, and their order, may be quite different, or they may vanish.", "r²SCAN puts the filled 5f levels of plutonium too high and the empty ones too low, so the real gap may be much wider than r²SCAN's, as it was by 1.5 to 2 eV in our tests of three dioxides.", "r²SCAN+U can choose the wrong magnetic order, or give one to a crystal that really has none."], "caution": "Some of these results are doubtful; see the notes after them.", "values": {"electron_mass_mₑ": 6.3, "electron_masses_by_direction_mₑ": {"in the ab plane": 5.3, "along c": 10}, "electron_density_of_states_mass_mₑ": 8.1, "effective_density_of_conduction_states_at_300_K_per_cm3": 5.8e+20, "conduction_bottom_at": "zone-boundary point k = (0.5, 0, 0.5)", "distance_to_the_next_conduction_band_of_its_spin_eV": 0.02, "distance_to_the_conduction_bottom_of_the_other_spin_eV": 1.01, "hole_mass_mₑ": 2.8, "hole_masses_by_direction_mₑ": {"in the ab plane": 2.3, "along c": 5.1}, "hole_density_of_states_mass_mₑ": 4.3, "effective_density_of_valence_states_at_300_K_per_cm3": 2.2e+20, "valence_top_at": "near k = (0.17, 0.16, 1.44)", "distance_to_the_next_valence_band_of_its_spin_eV": 0.16, "distance_to_the_valence_top_of_the_other_spin_eV": 2.5}, "structure": {"cell": {"a": 3.839, "c": 18.856}, "sites": [["U", "3a", 0, 0, 0], ["Pu", "3b", 0, 0, 0.5], ["O", "6c", 0, 0, 0.1256], ["O", "6c", 0, 0, 0.3737]], "relaxed_in": "r²SCAN+U (U = 1 eV on uranium)", "starting_structure": "a calculated one from the Alexandria database"}, "ground_state": {"method": "r²SCAN+U", "program": "dft", "energy_above_hull_meV_per_atom": 0, "magnetic_order": "ferromagnetic"}, "notes_on_the_results": {"notes": ["HSE06 puts a band edge in another valley, so the masses may differ from these.", "The gap of these bands, 0.31 eV, is well under HSE06's, 1.01, so their edges may be other states than the real ones, or have other shapes.", "The remaining notes are on the crystal's structure and ground state.", "An order of the f orbitals strains the crystal by up to 0.9% and shifts atoms by up to 0.02 Å, which is averaged out in the structure that is given."]}, "run_times": {"this_property": ["r²SCAN+U single point with band energies, 6 runs (6 atoms, 672 k-points, spin-polarised): from 99 s (bands at 301 k-points) to 3.1 min (bands at 271 k-points) on 16 vCPUs (Intel Xeon), summing to 13 min.", "BoltzTraP2, band interpolation and Boltzmann transport (6 atoms, 4 bands, 731 irreducible k-points): 17 s on 4 vCPUs (Intel Xeon).", "Together these used 3.6 vCPU-hours."]}}